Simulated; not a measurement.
{"series": "decomposition of an adsorbed fragment, as the reaction changes (crystal: Si₀.₅Ge₀.₅; face: (001)-2×1; cover of the other sites: none; site: the two atoms of one dimer; other atom's group: Cl; strain: that of growth on Si)", "what_changes": "the reaction", "about": "These values are gathered from the members' own records, and the series may have further members that aren't given here. A pair of members is compared in the methods that have both. The methods disagree on it if two put it in opposite orders, each by more than any stated margin, and it's otherwise too close to tell if one is within that margin. Signs are counted likewise. A percentage is null where the mean size is within the margin. Agreement between methods doesn't show that they're right.", "quantities": [{"quantity": "the barrier from the lowest earlier minimum on the surface to the saddle, in eV"}, {"quantity": "the largest rise on the whole way from the reactants to the products, any desorption included, in eV"}, {"quantity": "the reaction energy, in eV", "methods_and_checks": ["Plane-wave PAW DFT on slabs in the DFT code, with no zero-point terms. A learned potential proposed the structures, r²SCAN+rVV10 converged them, and any other method is a single point on those. This sort of step missed our check against measurements. Against a barrier that we estimated from the measured lifetime of SiH₃ on Si(001) and an assumed prefactor, with zero-point terms added and the lowest of our mechanisms, r²SCAN+rVV10 was 0.34 eV too low (36% of its size). On the same structures the error was 0.34 eV (37%) in HSE06-D3(BJ), 0.53 eV (56%) in rev-vdW-DF2, 0.40 eV (43%) in RPBE. RPBE has no dispersion term, so can put a state that dispersion binds, as it does a large adsorbed molecule, far too high. The methods' agreement is therefore also counted without it."], "members": [{"member": "AlCl₂* → AlCl* + Cl*, at the two atoms of one dimer (Si–AlCl₂ and Si–Cl)", "note": "Its own record lists a doubt. ", "r²SCAN+rVV10": 0.02, "HSE06-D3(BJ)": 0.08, "rev-vdW-DF2": 0.12, "RPBE": 0.23}, {"member": "BCl₂* → BCl* + Cl*, at the two atoms of one dimer (Si–BCl₂ and Si–Cl)", "note": "Its own record lists a doubt.", "r²SCAN+rVV10": -0.25, "HSE06-D3(BJ)": -0.06, "rev-vdW-DF2": 0.07}, {"member": "GaCl₂* → GaCl* + Cl*, at the two atoms of one dimer (Si–GaCl₂ and Si–Cl)", "note": "Its value was withheld."}, {"member": "GeCl₃* → GeCl₂* + Cl*, at the two atoms of one dimer (Si–GeCl₃ and Si–Cl)", "note": "Its own record lists a doubt.", "r²SCAN+rVV10": -0.75, "HSE06-D3(BJ)": -0.7, "rev-vdW-DF2": -0.59, "RPBE": -0.68}, {"member": "PCl₂* → PCl* + Cl*, at the two atoms of one dimer (Si–PCl₂ and Si–Cl)", "note": "Its own record lists a doubt.", "r²SCAN+rVV10": -0.92, "HSE06-D3(BJ)": -0.83, "rev-vdW-DF2": -0.78, "RPBE": -0.83}, {"member": "SiCl₃* → SiCl₂* + Cl*, at the two atoms of one dimer (Si–SiCl₃ and Si–Cl)", "note": "Its own record lists a doubt.", "r²SCAN+rVV10": -0.52, "HSE06-D3(BJ)": -0.47, "rev-vdW-DF2": -0.42, "RPBE": -0.42}, {"member": "SiH₂Cl* → SiHCl* + H*, at the two atoms of one dimer (Si–SiH₂Cl and Si–Cl)", "note": "Its own record lists a doubt.", "r²SCAN+rVV10": -0.65, "HSE06-D3(BJ)": -0.57, "rev-vdW-DF2": -0.49, "RPBE": -0.56}, {"member": "SiH₂Cl* → SiH₂* + Cl*, at the two atoms of one dimer (Si–SiH₂Cl and Si–Cl)", "note": "Its own record lists a doubt.", "r²SCAN+rVV10": -0.59, "HSE06-D3(BJ)": -0.45, "rev-vdW-DF2": -0.29, "RPBE": -0.29}]}]}